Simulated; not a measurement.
{"formula": "Mn2CoNi", "space_group": "P4/mmm", "property": "electric field gradients and quadrupole couplings", "method": {"name": "r²SCAN", "program": "our DFT code", "known_error": "In our tests on 74 crystals, none a known magnet or with a U, 83 quadrupole couplings lay typically 10% from the measured ones, but small ones can be far off, and in four salts with nearly degenerate d orbitals Fe's Mössbauer splittings were mostly 1.6 to 3 times too large."}, "notes": ["The gradients are for atoms at rest. Vzz is the tensor's principal value of largest size. A coupling is the size of eQVzz/h, for the isotope's tabulated quadrupole moment Q (Stone, IAEA, INDC(NDS)-0833, 2021).", "The gradient at Ni is less sure than the known error says. In our repeats of gradients over 0.3 × 10²¹ V/m² that passed our other checks, our DFT code's and VASP's sizes differed by over a quarter at 17 of 48 sites of Ni and 12 of 44 of Ir, against 4% of all others.", "The gradients are those of the magnetic state, whose order, uneven filling of the orbitals or slight distortion can give a site a gradient or an asymmetry that the structure's symmetry forbids. Where it makes a site's atoms differ, the largest is given. An NQR line leaves out the hyperfine field of that order, which would split it.", "The remaining notes are on the crystal's structure and ground state.", "r²SCAN puts the magnetic metals Cr, Fe and Co too low in energy beside many of their compounds, so one that has been made can seem unstable, most of all where that element is among its competing phases.", "r²SCAN can give a metal moments that are too large, or that the real one lacks, and can choose the wrong order.", "r²SCAN's large moments on Mn made several metals' volumes over 5% too large in our tests."], "caution": "Some of these results are doubtful; see the notes after them.", "values": {"sites": {"Mn": {"Vzz_1e21_V_per_m2": 0.01}, "Co": {"Vzz_1e21_V_per_m2": 1.99, "asymmetry": 0.0, "Vzz_axis": "along c", "isotope": "59Co", "quadrupole_coupling_size_MHz": 20.2, "highest_NQR_line_MHz": 4.34}, "Ni": {"Vzz_1e21_V_per_m2": -2.4, "asymmetry": 0.0, "isotope": "61Ni", "quadrupole_coupling_size_MHz": 9.41, "highest_NQR_line_MHz": 4.7}}}, "structure": {"cell": {"a": 2.879, "c": 5.778}, "sites": [["Mn", "2g", 0, 0, 0.2436], ["Co", "1c", 0.5, 0.5, 0], ["Ni", "1d", 0.5, 0.5, 0.5]], "relaxed_in": "r²SCAN", "starting_structure": "a calculated one from the Alexandria database"}, "ground_state": {"method": "r²SCAN", "program": "our DFT code", "energy_above_hull_meV_per_atom": 23, "magnetic_order": "ferromagnetic"}, "notes_on_the_results": {"notes": ["By Löwdin's projections, Co's d orbitals hold 7.89 electrons, and dxy + dx²−y² − (dxz + dyz)/2 − dz² is +0.01, with z along the axis of Vzz. These counts move charge from anions to cations, so they compare only between sites with like neighbours, and to about 0.03 electron. A positive imbalance makes Vzz more positive, but uneven p orbitals, which aren't counted, often outweigh it.", "At Mn and Ni, a coarser mesh of k-points may change the gradient by up to a quarter, or by 0.04 × 10²¹ V/m² where it is small.", "At Mn the asymmetry comes out as 0.00, and 55Mn's coupling and highest NQR line as 0.1 and 0.03 MHz. Only Vzz is given as a value, and it shows only that the gradient is near zero, since in a metal so small a one may be mostly the k-mesh's noise."]}, "run_times": {"this_property": ["Our DFT code, r²SCAN single point with electric field gradients, 2 runs (4 atoms, spin-polarised): 52 s (7,840 k-points) and 1.7 min (20,384 k-points) on 16 vCPUs (Intel Xeon).", "Our DFT code, r²SCAN single point (4 atoms, 4,096 k-points, spin-polarised): 3.8 min on 4 vCPUs (Intel Xeon).", "Together these used 56 vCPU-minutes."]}}